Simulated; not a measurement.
{"formula": "CaNiPtSi2", "space_group": "I-4m2", "property": "relaxed structure and formation energy", "method": {"name": "r²SCAN", "program": "dft", "known_error": "On alloys and other crystals with few anions or none in our tests, it missed measured formation enthalpies by 0.05 eV per atom and volumes by 1.5% on average. Its competing phases and elements may have used any of our builds. Put on one zero, their energies agreed within 0.13 meV per atom in nine of ten, but about one magnetic run in fifty ended in another state."}, "notes": ["A learned potential took the relaxation's first steps, and DFT finished it. No distortion of lower symmetry was looked for, except any that an order of spins or orbitals brings, so the crystal may be unstable against one.", "The values with spin–orbit coupling rest on a further run, with no atom moved. All the others leave it out.", "The hull is built from a list of measured and predicted phases of these elements, in the same method. Most of those were relaxed by a learned potential and then loosely by DFT, which in a few left the potential's cell as it was.", "In our tests the cohesive energies of 22 transition metals missed by 0.4 eV per atom on average, and a compound carries its elements' errors in proportion.", "The states at the Fermi level are averaged over about 0.1 eV.", "The formation energy is relative to fcc Ca, ferromagnetic fcc Ni, fcc Pt and diamond Si.", "Our list of phases has no other structure of this formula, so none was compared."], "values": {"formation_energy_eV_per_atom": -0.821, "energy_above_hull_meV_per_atom": 13, "cohesive_energy_eV_per_atom": 5.17, "band_gap_eV": 0.0, "states_at_fermi_level_per_eV_per_atom": 0.54, "unenhanced_sommerfeld_coefficient_mJ_per_K2_per_mol_of_atoms": 1.27, "density_g_per_cm3": 7.14, "volume_Å3_per_atom": 16.28, "magnetic_order": "none", "formation_energy_with_spin_orbit_eV_per_atom": -0.816, "band_gap_with_spin_orbit_eV": 0.0, "states_at_fermi_level_with_spin_orbit_per_eV_per_atom": 0.54, "dimensions_of_bonding": 3, "is_polar": false, "nearest_neighbours_Å": {"Ni–Si": 2.38, "Pt–Si": 2.38, "Ca–Si": 3.12}, "neighbours": {"Ca": "8 Si at 3.12 Å, 4 Ni at 3.20 Å and 4 Pt at 3.20 Å [2 more Si at 3.71 Å]", "Ni": "4 Si at 2.38 Å, 4 Pt at 2.87 Å and 4 Ca at 3.20 Å", "Pt": "4 Si at 2.38 Å, 4 Ni at 2.87 Å and 4 Ca at 3.20 Å", "Si": "2 Ni at 2.38 Å, 2 Pt at 2.38 Å, 1 Si at 2.45 Å and 4 Ca at 3.12 Å [1 more Ca at 3.71 Å]"}, "lowest_mixture_of_other_formulas": [{"formula": "Ca2NiPt3Si4", "space_group": "P-4m2", "share_of_atoms": 0.667, "formation_energy_eV_per_atom": -0.925, "structure_is_from": "Alexandria"}, {"formula": "CaNi2Si2", "space_group": "I4/mmm", "share_of_atoms": 0.333, "formation_energy_eV_per_atom": -0.653, "structure_is_from": "the Materials Project"}], "energy_above_that_mixture_meV_per_atom": 13}, "structure": {"cell": {"a": 4.06, "c": 9.879}, "sites": [["Ca", "2a", 0, 0, 0], ["Ni", "2c", 0, 0.5, 0.25], ["Pt", "2d", 0, 0.5, 0.75], ["Si", "4e", 0, 0, 0.376]], "relaxed_in": "r²SCAN", "before_relaxation": {"source": "a calculated one from the Alexandria database", "space_group": "I-4m2", "cell": {"a": 4.1, "c": 9.896}, "sites": [["Ca", "2a", 0, 0, 0], ["Ni", "2c", 0, 0.5, 0.25], ["Pt", "2d", 0, 0.5, 0.75], ["Si", "4e", 0, 0, 0.3761]]}}, "notes_on_the_results": {"notes": ["No lower state came from starting with parallel or opposed spins."]}, "run_times": {"relaxation_and_ground_state": ["The learned potential PET-OMat, first guess at the structure, which DFT may not use (5 atoms): 6 s on 4 vCPUs (AMD EPYC).", "r²SCAN single point, 11 runs: from 4 s (5 atoms, 400 k-points, light settings) to 25 s (10 atoms, 216 k-points, spin-polarised, light settings) on 4 vCPUs (AMD EPYC), summing to 94 s.", "r²SCAN single point (10 atoms, 256 k-points, spin-polarised, light settings): 16 s on 16 vCPUs (AMD EPYC).", "r²SCAN relaxation, 2 runs (5 atoms): 15 s (512 k-points, 6 steps) and 18 s (1,125 k-points, 5 steps) on 4 vCPUs (AMD EPYC).", "r²SCAN single point with band energies (5 atoms, 512 k-points, bands at 284 k-points): 12 s on 4 vCPUs (AMD EPYC).", "r²SCAN single point with density of states (5 atoms, 243 k-points, 1,944-point k-mesh for the density of states): 10 s on 4 vCPUs (AMD EPYC).", "r²SCAN+SOC single point with density of states (5 atoms, 243 k-points, 1,944-point k-mesh for the density of states): 12 s on 16 vCPUs (AMD EPYC).", "Together these used 18 vCPU-minutes."]}}